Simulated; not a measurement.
{"formula": "Ba2GeN", "space_group": "Pnma", "property": "band gap", "method": {"name": "HSE06, without phonons or spin–orbit coupling", "program": "dft", "known_error": "In our tests HSE06 left no gap in two magnets that are measured to have one of about 1 eV or more."}, "notes": ["The calculation keeps the crystal's symmetry, so it could miss a gap that needs orbitals or charges to order, or atoms to pair."], "caution": "The crystal's structure or ground state is in some doubt; see the notes after the results.", "structure": {"cell": {"a": 7.7, "b": 5.667, "c": 10.092}, "sites": [["Ba", "4c", 0.0267, 0.25, 0.2036], ["Ba", "4c", 0.1615, 0.25, 0.5742], ["Ge", "4c", 0.2326, 0.25, 0.9041], ["N", "4c", 0.3461, 0.25, 0.069]], "relaxed_in": "r²SCAN+rVV10", "starting_structure": "a calculated one from the Alexandria database"}, "values": {"band_gap_eV": 0.0}, "ground_state": {"method": "r²SCAN+rVV10", "program": "dft", "energy_above_hull_meV_per_atom": 25, "band_gap_eV": 0.0, "magnetic_order": "ferromagnetic", "kind_of_order_is_decided_in_this_method": false}, "notes_on_the_results": {"notes": ["Neither spin has a gap at the Fermi level in HSE06.", "The remaining notes are on the crystal's structure and ground state.", "The magnetic order is undecided, since the lowest states are too close to rank with confidence. DFT often gives a metal weak moments that the real one lacks, so this one's may not be real."]}, "run_times": {"this_property": ["HSE06 single point with band energies (16 atoms, 54 k-points, bands at 13 k-points, spin-polarised): 23 min on 32 vCPUs (Intel Xeon)."]}}